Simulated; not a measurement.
{"formula": "MnPd4Cu2Te", "space_group": "R-3m", "property": "magnetic ground state among collinear orders", "method": {"name": "r²SCAN", "program": "dft", "known_error": "On metals of V to Ni other than oxides and halides in our tests, it told rightly whether a magnet has a net moment or is an antiferromagnet in 82 of 96, made strong magnets' net moments 14% too large on average, and gave moments to 13 of 22 that have no magnetic order. Its competing phases and elements may have used any of our builds. Put on one zero, their energies agreed within 0.13 meV per atom in nine of ten, but about one magnetic run in fifty ended in another state."}, "notes": ["The moments are spins alone, and a site's is that within a sphere whose radius is about 0.4 of its atom's shortest bond.", "A label such as Pd1 counts that element's sites, in the structure's order.", "The values with spin–orbit coupling rest on a further run, with no atom moved and the spins started along c. All the others leave it out.", "Plain r²SCAN's moments in the antiferromagnetic metals that we tested were about right where the measured ones are large, but 1 to 2 μB too high where those are about 2 μB or less. Plain r²SCAN also gives moments, small or large, to many metals that have no magnetic order."], "caution": "Some of these results are doubtful; see the notes after them.", "structure": {"cell": {"a": 4.37, "c": 22.151}, "sites": [["Mn", "3a", 0, 0, 0], ["Pd", "6c", 0, 0, 0.1194], ["Pd", "6c", 0, 0, 0.376], ["Cu", "6c", 0, 0, 0.26], ["Te", "3b", 0, 0, 0.5]], "relaxed_in": "r²SCAN", "starting_structure": "a calculated one from the Alexandria database"}, "values": {"magnetic_order": "antiferromagnetic", "kind_of_order_is_decided_in_this_method": false, "net_moment_μB_per_formula_unit": 0.0, "site_moments_μB": {"Mn": [4.19, -4.19], "Pd1": [0.06, -0.06], "Pd2": [0.12, -0.12]}, "with_spin_orbit": {"sizes_of_spin_moments_μB": {"Mn": 4.19}}, "without_it_on_the_same_k_points": {"sizes_of_spin_moments_μB": {"Mn": 4.2}}, "list_of_orders": [{"order": "the ground state's order (spins opposed in none of the Mn–Mn pairs at 4.37 Å and all at 7.80 Å)", "energy_meV_per_magnetic_atom": -2.5}, {"order": "parallel spins", "energy_meV_per_magnetic_atom": 0}, {"order": "spins opposed in 2/3 of the Mn–Mn pairs at 4.37 Å and 1/3 at 7.80 Å", "energy_meV_per_magnetic_atom": 8.3}, {"order": "spins opposed in 2/3 of the Mn–Mn pairs at 4.37 Å and half at 7.80 Å", "energy_meV_per_magnetic_atom": 9.0}]}, "ground_state": {"method": "r²SCAN", "program": "dft", "energy_above_hull_meV_per_atom": 83}, "notes_on_the_results": {"notes": ["By their coarse meshes of k-points, the list's energies can be several meV off.", "The magnetic order is undecided, since the lowest states are too close to rank with confidence. One of them has a net moment of 4.7 μB per formula unit, and the values are for another. Spins are parallel out to 7.57 Å, and opposed in all of the Mn–Mn pairs at 7.80 Å and in none at 8.74 Å. The spins form alternating (001) layers, 7.4 Å apart.", "This is the lowest state found from five collinear starts. The list's distances and energies, per Mn, are from rougher runs with fewer k-points, on the structure relaxed from parallel spins. With the full k-points, and relaxed only where that promised a gain, this state lies 3.9 meV per Mn below parallel spins. Relaxing this order promised next to no gain, so its structure is the one to which the parallel start relaxed. The list leaves out further states, from +11.8 up."]}}